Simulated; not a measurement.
{"formula": "MgGa2Te2Se2", "space_group": "P1", "property": "relaxed structure and formation energy", "method": {"name": "r²SCAN+rVV10", "program": "dft"}, "notes": ["A learned potential took the relaxation's first steps, and DFT finished it. No distortion of lower symmetry was looked for, except any that an order of spins or orbitals brings, so the crystal may be unstable against one.", "The values with spin–orbit coupling rest on a further run, with no atom moved. All the others leave it out.", "The hull is built from a list of measured and predicted phases of these elements, in the same method. Most of those were relaxed by a learned potential and then loosely by DFT, which in a few left the potential's cell as it was.", "A label such as Ga1 counts that element's sites, in the structure's order.", "Our list of phases has no other structure of this formula, so none was compared.", "The gap in r²SCAN+rVV10 is typically 20 to 30% too narrow, by our tests.", "With spin–orbit coupling a gap in r²SCAN+rVV10 is usually too narrow, so it needn't be nearer the real one than the gap without."], "values": {"formation_energy_eV_per_atom": -0.735, "energy_above_hull_meV_per_atom": 37, "cohesive_energy_eV_per_atom": 3.35, "band_gap_eV": 2.1, "gap_is_direct": false, "least_direct_gap_eV": 2.11, "density_g_per_cm3": 4.8, "volume_Å3_per_atom": 28.49, "magnetic_order": "none", "formation_energy_with_spin_orbit_eV_per_atom": -0.73, "band_gap_with_spin_orbit_eV": 1.96, "least_direct_gap_with_spin_orbit_eV": 1.96, "dimensions_of_bonding": 3, "is_polar": true, "nearest_neighbours_Å": {"Ga–Se": 2.43, "Mg–Se": 2.58, "Ga–Te": 2.61}, "neighbours": {"Mg": "2 Se at 2.58 Å and 2 Te at 2.79 and 2.80 Å [MgSe₂Te₂ tetrahedron, angles 103 to 114°]", "Ga1 and Ga2": "2 Se at 2.43 to 2.44 Å and 2 Te at 2.61 to 2.62 Å [GaSe₂Te₂ tetrahedron, angles 101 to 119°]", "Te1 and Te2": "2 Ga at 2.61 to 2.62 Å and 1 Mg at 2.79 to 2.80 Å", "Se1 and Se2": "2 Ga at 2.43 to 2.44 Å and 1 Mg at 2.58 Å"}, "shortest_distances_of_other_pairs_Å": {"Mg–Ga": 3.95, "Ga–Ga": 3.98}, "lowest_mixture_of_other_formulas": [{"formula": "Ga2Te3", "space_group": "Cc", "share_of_atoms": 0.357, "formation_energy_eV_per_atom": -0.382, "structure_is_from": "the Materials Project"}, {"formula": "Ga2TeSe2", "space_group": "I4_1md", "share_of_atoms": 0.357, "formation_energy_eV_per_atom": -0.6, "structure_is_from": "the Materials Project"}, {"formula": "MgSe", "space_group": "Fm-3m", "share_of_atoms": 0.286, "formation_energy_eV_per_atom": -1.473, "structure_is_from": "the Materials Project"}], "energy_above_that_mixture_meV_per_atom": 37}, "structure": {"cell": {"a": 5.917, "b": 5.981, "c": 6.946, "alpha": 114.32, "beta": 114.44, "gamma": 90.2}, "sites": [["Mg", "1a", 0, 0, 0], ["Ga", "1a", 0.2718, 0.7746, 0.497], ["Ga", "1a", 0.4998, 0.5415, 0.995], ["Te", "1a", 0.1136, 0.16, 0.7195], ["Te", "1a", 0.8678, 0.4167, 0.2758], ["Se", "1a", 0.4026, 0.8986, 0.2599], ["Se", "1a", 0.613, 0.6293, 0.7308]], "relaxed_in": "r²SCAN+rVV10", "before_relaxation": {"source": "a calculated one from the Open Quantum Materials Database", "space_group": "P1", "cell": {"a": 6.003, "b": 6.043, "c": 7.054, "alpha": 113.93, "beta": 114.55, "gamma": 90.12}, "sites": [["Mg", "1a", 0, 0, 0], ["Ga", "1a", 0.2694, 0.7721, 0.4993], ["Ga", "1a", 0.5003, 0.5404, 0.9987], ["Te", "1a", 0.1128, 0.1598, 0.7199], ["Te", "1a", 0.8678, 0.4121, 0.279], ["Se", "1a", 0.3993, 0.8962, 0.2608], ["Se", "1a", 0.6157, 0.631, 0.7367]]}}, "notes_on_the_results": {"notes": ["Through its 2 Te and 2 Se, Mg shares corners with 8 Ga. Through its 2 Te and 2 Se, each Ga shares corners with 4 Mg and 4 Ga (Ga–Se/Te–Ga 107 to 110°).", "The formation energy is relative to hcp Mg, α-Ga, trigonal Te and trigonal Se.", "No moments survive from a start with parallel spins.", "The band gap is indirect, from a point near k = (0.01, 0.22, 0.09) to Γ. The least direct gap lies at Γ. Here k is in the reciprocal axes of the conventional cell."], "on_the_method": {"known_error": "On compounds with a large volume per atom in our tests, it missed measured formation enthalpies by 0.06 eV per atom and volumes by 1.7% on average. Its competing phases and elements may have used any of our builds. Put on one zero, their energies agreed within 0.13 meV per atom in nine of ten, but about one magnetic run in fifty ended in another state."}}, "run_times": {"relaxation_and_ground_state": ["The learned potential PET-MAD, first guess at the structure, which DFT may not use (7 atoms): 9 s on 4 vCPUs (AMD EPYC).", "r²SCAN+rVV10 single point, 2 runs (7 atoms): 9 s (36 k-points) and 20 s (4×4×4 k-mesh, spin-polarised) on 4 vCPUs (AMD EPYC).", "r²SCAN+rVV10 single point (7 atoms, 240 k-points): 12 s on 16 vCPUs (AMD EPYC).", "r²SCAN+rVV10 relaxation (7 atoms, 4×4×4 k-mesh, 6 steps): 12 s on 16 vCPUs (AMD EPYC).", "r²SCAN+rVV10 single point with band energies (7 atoms, 4×4×4 k-mesh, bands at 196 k-points): 13 s on 16 vCPUs (AMD EPYC).", "r²SCAN+rVV10 single point with band energies, 4 runs (7 atoms, 4×4×4 k-mesh): from 10 s (bands at 15 k-points) to 17 s (bands at 30 k-points) on 4 vCPUs (AMD EPYC), summing to 56 s.", "r²SCAN+rVV10+SOC single point with band energies, 2 runs (7 atoms, 36 k-points): 11 s (bands at 11 k-points) and 16 s (with a search for the band edges over many further k-points) on 16 vCPUs (AMD EPYC).", "Together these used 23 vCPU-minutes."]}}